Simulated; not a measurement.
{"material": "amorphous SiO₂/largely crystalline HfO₂ with an oxide layer of 75% Pr and 25% Sc", "family": "dipole layers between amorphous silica and largely crystalline hafnia", "design": {"dopant": "Pr", "codopant": "Sc", "share": 25}, "added_cations_1e14_per_cm2": {"Pr": 5.44, "Sc": 1.81}, "method": "Learned potentials made this structure. NEP89 quenched the two films, and PET-MAD relaxed them, and then, with every mass set to 25 u, melted the middle of the stack at 5000 K, held it at 3200 K for 4.5 ps, cooled it to 1400 K in 9 ps and then to 100 K, and relaxed it. r²SCAN in our DFT code at 500 eV (PAW, Γ point, dipole correction) then relaxed it for up to 12 steps, towards 0.12 eV/Å. Atoms tagged 0 stayed where the potentials put them, and those tagged 2 moved as one body. The undoped stacks' and crystalline oxides' values were calculated beforehand in our DFT code, with the same PAW files. A threshold shift is the vacuum step of a blank, which is the same stack with a layer of HfO₂, less this stack's. The learned potential is poor for open 4f shells, so it melted La in place of Pr, and only the DFT relaxation tells the two apart. There Pr is trivalent, with its 4f electrons held in the core, so their levels are left out of the gap.", "check_against_measurements": "This method missed its check: for six elements, differences between mean shifts were 0.32 V off, where 0.25 was allowed and predicting no change gives 0.44. That supports a large change's direction, and not its size. The other quantities are unchecked. No measured shift was compared for Pr. Measured with Sc alone, in other stacks: −0.05 V for a whole film of its oxide, with fixed charge taken out (Adachi et al., ECS Transactions 11(4), 157, 2007).", "limits": "There is no silicon channel, gate metal or fixed charge, and the layer was put at the interface by hand. The potentials have no explicit long-range electrostatics. PET-MAD's energies favour large dipoles more than r²SCAN's do, so it probably exaggerates differences between layers. The slab's free faces can set its gap. The melt's height is fixed by an assumed volume for each oxide, which the added thickness mostly repeats.", "note": "This is one small glass. Its step scatters from glass to glass by 0.6 to 1.2 V, depending on the layer, so only the mean of many is a prediction. A state's shares are as our DFT code divides it among the atoms, and another division would give other shares.", "caution": "Some of these results are doubtful; see the notes after them.", "zero_of_the_shifts": "The blank only adds HfO₂ to HfO₂, which should shift nothing, yet its vacuum step lies 0.26 ± 0.05 V from that of the stack with no layer, for an unknown cause. So the zero of these shifts is unsure by about that much, and those from the blank were mostly more negative than the measured ones.", "threshold_shift_of_all_cells_V": {"mean": -0.651, "standard_error": 0.072, "cells": 128, "mean_from_the_stack_with_no_layer": -0.387}, "r2SCAN": {"vacuum_step_hafnia_less_silica_eV": -1.3, "slab_gap_eV": 3.887, "highest_filled_state_shares": {"Si": 0.01, "O": 0.96, "Hf": 0.02, "Pr": 0.02, "Sc": 0.0}, "lowest_empty_state_shares": {"Si": 0.0, "O": 0.39, "Hf": 0.6, "Pr": 0.0, "Sc": 0.0}, "threshold_shift_V": 0.033, "largest_force_left_eV_per_angstrom": 0.338, "dopants": {"Pr": {"effective_coordination_number": 4.87, "oxygen_bond_angstrom": 2.392, "share_of_its_oxygens_on_Si": 0.55, "share_of_its_oxygens_on_Hf": 0.45}, "Sc": {"effective_coordination_number": 4.83, "oxygen_bond_angstrom": 2.078, "share_of_its_oxygens_on_Si": 0.36, "share_of_its_oxygens_on_Hf": 0.45}}, "Si_O_Si_bridges": 40, "oxygens_on_one_Si": 16, "O_O_bonds": 0}, "structure_from_the_learned_potentials": {"cell_angstrom": [10.5, 10.5, 29.0], "elements": "Si O Si O O O O O O Si O O Si O O O Si O O O Si O O O Si O O O O O Si O Si Si Si Si Si Si O O O O O Si Si O O O Si O O Si O Si Si O O Si O Si O O O O Si O O O O O Si O O O O Hf O O O O Hf O O Hf O Hf Hf O O O O O Hf O Hf O Hf O Hf Hf Hf O Hf O Hf O Hf O Hf O O Hf O O Hf O Hf O O O O O O Hf Hf Hf Hf O O O O Hf O O O O O O O O O Hf O O Pr O O Pr O O Sc O O Sc O Pr O O Pr Pr O O Pr O", "tags": "11010110011110111000000011111010111100011100100100101001100110111001000112222112122212121111211211121212221122211211221112111221122222221111221211111111111111111111", "positions_angstrom": [[8.963, 2.172, 11.463], [8.126, 3.629, 11.711], [9.562, 9.841, 6.345], [10.411, 6.986, 11.608], [8.583, 8.67, 5.736], [8.258, 1.059, 12.455], [4.597, 0.902, 14.877], [3.155, 3.699, 7.9], [9.185, 4.072, 5.64], [4.396, 7.086, 10.425], [3.382, 8.162, 9.872], [7.514, 7.983, 16.113], [7.377, 7.267, 9.457], [2.905, 9.26, 7.632], [2.492, 0.058, 10.043], [6.193, 3.296, 9.95], [2.332, 9.176, 9.217], [1.441, 1.63, 7.335], [7.373, 2.01, 5.819], [2.531, 6.176, 7.35], [7.741, 3.559, 6.271], [5.068, 5.57, 7.629], [2.299, 7.861, 5.409], [6.284, 1.317, 8.091], [3.375, 8.7, 15.671], [1.579, 2.9, 9.649], [10.195, 9.594, 11.546], [7.521, 5.652, 9.851], [4.562, 9.918, 12.646], [8.574, 0.166, 7.361], [7.699, 8.461, 14.564], [7.752, 3.458, 7.926], [4.939, 8.381, 13.085], [7.185, 2.399, 9.004], [6.944, 4.498, 10.868], [4.415, 0.962, 13.307], [7.122, 0.737, 6.834], [2.515, 6.272, 5.732], [0.587, 4.054, 7.355], [4.35, 9.475, 16.733], [5.378, 2.06, 12.632], [3.819, 5.648, 9.783], [2.121, 0.061, 5.431], [1.067, 1.28, 5.766], [8.641, 0.849, 14.03], [4.037, 5.784, 5.255], [10.129, 0.573, 5.432], [0.854, 8.469, 9.497], [3.575, 5.255, 8.184], [0.416, 9.106, 6.856], [0.974, 7.781, 13.91], [7.108, 8.424, 6.435], [8.178, 2.27, 14.685], [5.492, 5.781, 6.069], [1.964, 9.177, 6.306], [5.892, 7.548, 10.024], [10.22, 5.483, 13.896], [1.657, 3.068, 8.072], [7.347, 8.009, 7.995], [10.247, 6.958, 13.234], [8.667, 8.016, 10.049], [6.373, 9.893, 6.276], [4.387, 7.272, 12.035], [2.225, 4.851, 15.003], [10.156, 8.29, 10.626], [0.985, 2.749, 5.057], [1.237, 5.369, 5.184], [8.404, 1.826, 9.93], [6.233, 7.219, 5.803], [6.572, 4.59, 5.743], [0.334, 4.105, 5.754], [6.433, 4.317, 15.167], [9.365, 6.667, 18.173], [2.306, 8.243, 22.122], [0.543, 3.31, 23.937], [4.054, 7.129, 22.409], [5.8, 5.723, 21.923], [2.109, 10.419, 17.787], [4.074, 1.728, 20.329], [7.559, 0.503, 23.874], [5.638, 0.367, 19.752], [4.051, 3.314, 23.936], [0.549, 0.501, 23.88], [4.048, 1.878, 22.411], [6.072, 4.112, 18.539], [0.554, 7.126, 22.416], [9.432, 5.406, 19.782], [7.546, 3.312, 23.933], [7.541, 6.542, 20.059], [8.94, 3.721, 18.89], [0.622, 9.818, 19.969], [0.454, 1.799, 20.24], [9.297, 4.462, 23.51], [2.351, 2.312, 18.491], [5.666, 5.632, 19.784], [2.293, 0.466, 21.925], [9.383, 0.534, 19.73], [3.273, 5.065, 18.049], [0.605, 0.099, 16.38], [2.296, 4.461, 23.51], [2.249, 0.648, 19.726], [5.798, 2.994, 22.115], [0.265, 8.255, 18.819], [4.047, 5.753, 23.877], [0.544, 1.876, 22.408], [4.061, 8.562, 23.937], [7.516, 7.84, 18.114], [10.228, 0.569, 14.432], [5.8, 4.463, 23.504], [7.554, 8.562, 23.935], [5.805, 8.246, 22.114], [4.105, 8.239, 18.43], [9.896, 1.125, 17.76], [9.298, 5.722, 21.93], [2.416, 5.728, 19.77], [5.655, 6.811, 18.038], [9.308, 9.714, 23.506], [9.308, 8.244, 22.122], [4.155, 3.059, 16.583], [1.692, 1.779, 15.906], [8.828, 9.192, 18.976], [0.559, 8.559, 23.943], [4.041, 4.448, 20.315], [3.559, 1.132, 16.55], [4.186, 3.203, 18.672], [7.55, 1.878, 22.404], [5.807, 9.711, 23.506], [0.197, 8.664, 16.836], [0.401, 6.862, 20.354], [5.802, 0.469, 21.923], [7.546, 5.755, 23.882], [7.554, 7.129, 22.41], [4.051, 0.503, 23.879], [2.296, 2.99, 22.125], [9.303, 0.469, 21.919], [2.291, 5.718, 21.927], [10.196, 3.931, 16.442], [4.079, 8.02, 14.394], [4.184, 7.021, 20.235], [2.177, 7.533, 18.784], [0.548, 5.751, 23.887], [2.306, 9.712, 23.511], [7.513, 1.242, 20.128], [9.297, 2.996, 22.117], [7.771, 3.359, 16.842], [10.447, 2.344, 12.004], [2.9, 1.394, 12.784], [1.4, 9.961, 12.848], [6.029, 4.866, 12.11], [7.852, 10.084, 14.643], [0.387, 3.03, 18.137], [6.151, 9.137, 18.882], [3.823, 9.751, 19.741], [6.676, 3.415, 13.455], [8.912, 7.73, 13.809], [0.763, 6.294, 15.981], [3.016, 7.374, 16.511], [5.113, 1.318, 18.074], [0.687, 3.278, 14.243], [3.379, 2.058, 10.56], [2.28, 9.804, 15.208], [6.459, 8.194, 13.536], [4.287, 5.245, 15.869], [0.801, 4.606, 19.35]]}, "structure_after_r2SCAN": {"cell_angstrom": [10.5, 10.5, 29.0], "elements": "Si O Si O O O O O O Si O O Si O O O Si O O O Si O O O Si O O O O O Si O Si Si Si Si Si Si O O O O O Si Si O O O Si O O Si O Si Si O O Si O Si O O O O Si O O O O O Si O O O O Hf O O O O Hf O O Hf O Hf Hf O O O O O Hf O Hf O Hf O Hf Hf Hf O Hf O Hf O Hf O Hf O O Hf O O Hf O Hf O O O O O O Hf Hf Hf Hf O O O O Hf O O O O O O O O O Hf O O Pr O O Pr O O Sc O O Sc O Pr O O Pr Pr O O Pr O", "tags": "11010110011110111000000011111010111100011100100100101001100110111001000112222112122212121111211211121212221122211211221112111221122222221111221211111111111111111111", "positions_angstrom": [[8.649, 2.251, 11.559], [7.87, 3.733, 11.75], [9.562, 9.841, 6.345], [10.264, 7.375, 11.776], [8.583, 8.67, 5.736], [7.842, 1.168, 12.481], [4.16, 1.257, 14.766], [3.155, 3.699, 7.9], [9.185, 4.072, 5.64], [4.334, 7.081, 10.425], [3.337, 8.08, 9.737], [7.103, 8.244, 16.116], [7.333, 7.308, 9.465], [2.905, 9.26, 7.632], [2.58, 0.086, 9.907], [6.078, 3.346, 9.868], [2.323, 9.181, 9.201], [1.441, 1.63, 7.335], [7.373, 2.01, 5.819], [2.531, 6.176, 7.35], [7.741, 3.559, 6.271], [5.068, 5.57, 7.629], [2.299, 7.861, 5.409], [6.284, 1.317, 8.091], [2.777, 9.077, 15.511], [1.559, 2.941, 9.651], [10.016, 9.956, 11.251], [7.489, 5.679, 9.782], [4.545, 10.104, 12.609], [8.574, 0.166, 7.361], [7.157, 8.736, 14.569], [7.752, 3.458, 7.926], [4.54, 8.539, 13.063], [7.122, 2.436, 8.99], [6.794, 4.585, 10.771], [4.144, 1.109, 13.186], [7.122, 0.737, 6.834], [2.515, 6.272, 5.732], [0.587, 4.054, 7.355], [3.778, 9.823, 16.582], [5.058, 2.27, 12.51], [3.81, 5.618, 9.781], [2.121, 0.061, 5.431], [1.067, 1.28, 5.766], [7.893, 1.09, 14.113], [4.037, 5.784, 5.255], [10.129, 0.573, 5.432], [0.822, 8.533, 9.506], [3.575, 5.255, 8.184], [0.416, 9.106, 6.856], [0.426, 8.258, 14.168], [7.108, 8.424, 6.435], [7.411, 2.55, 14.655], [5.492, 5.781, 6.069], [1.964, 9.177, 6.306], [5.852, 7.55, 10.078], [9.56, 6.024, 14.03], [1.657, 3.068, 8.072], [7.347, 8.009, 7.995], [9.794, 7.472, 13.333], [8.607, 8.073, 10.049], [6.373, 9.893, 6.276], [4.142, 7.385, 12.008], [1.608, 5.272, 14.982], [10.076, 8.509, 10.59], [0.985, 2.749, 5.057], [1.237, 5.369, 5.184], [8.276, 1.894, 9.995], [6.233, 7.219, 5.803], [6.572, 4.59, 5.743], [0.334, 4.105, 5.754], [5.77, 4.708, 15.099], [8.673, 7.081, 18.133], [1.549, 8.669, 22.035], [-0.214, 3.735, 23.85], [3.298, 7.555, 22.322], [5.044, 6.148, 21.836], [1.574, 10.837, 17.709], [3.336, 2.158, 20.232], [6.802, 0.928, 23.787], [4.899, 0.774, 19.668], [3.294, 3.739, 23.848], [-0.207, 0.926, 23.793], [3.292, 2.304, 22.323], [5.294, 4.547, 18.384], [-0.202, 7.552, 22.328], [8.682, 5.825, 19.725], [6.79, 3.738, 23.846], [6.787, 6.965, 19.961], [8.17, 4.139, 18.862], [-0.094, 10.264, 19.867], [-0.306, 2.232, 20.173], [8.541, 4.888, 23.423], [1.554, 2.752, 18.436], [4.903, 6.045, 19.678], [1.537, 0.892, 21.838], [8.638, 0.95, 19.66], [2.472, 5.46, 17.944], [-0.013, 0.512, 16.403], [1.54, 4.887, 23.423], [1.533, 1.079, 19.641], [5.042, 3.42, 22.028], [-0.486, 8.666, 18.793], [3.291, 6.179, 23.789], [-0.212, 2.302, 22.321], [3.305, 8.987, 23.85], [6.797, 8.235, 18.09], [9.431, 0.825, 14.616], [5.043, 4.889, 23.417], [6.798, 8.988, 23.848], [5.049, 8.672, 22.026], [3.359, 8.698, 18.32], [9.219, 1.526, 17.711], [8.541, 6.148, 21.842], [1.677, 6.152, 19.68], [4.907, 7.233, 17.935], [8.551, 10.14, 23.419], [8.552, 8.67, 22.034], [3.448, 3.433, 16.473], [1.082, 2.131, 15.692], [8.089, 9.607, 18.936], [-0.197, 8.985, 23.855], [3.298, 4.864, 20.194], [2.976, 1.471, 16.34], [3.407, 3.591, 18.55], [6.794, 2.304, 22.317], [5.051, 10.137, 23.418], [-0.425, 9.111, 16.838], [-0.326, 7.282, 20.299], [5.046, 0.895, 21.836], [6.789, 6.18, 23.795], [6.798, 7.555, 22.322], [3.295, 0.928, 23.791], [1.539, 3.416, 22.038], [8.547, 0.895, 21.832], [1.535, 6.144, 21.84], [9.444, 4.291, 16.416], [3.42, 8.388, 14.212], [3.431, 7.44, 20.13], [1.421, 7.917, 18.648], [-0.208, 6.177, 23.8], [1.55, 10.137, 23.423], [6.767, 1.665, 20.044], [8.54, 3.422, 22.03], [7.022, 3.707, 16.801], [10.102, 2.386, 12.226], [2.672, 1.409, 12.536], [0.665, 10.741, 12.943], [5.776, 5.08, 11.884], [6.988, 10.366, 14.63], [-0.382, 3.461, 18.159], [5.42, 9.556, 18.799], [3.101, 10.165, 19.698], [6.128, 3.781, 13.424], [8.43, 8.362, 13.638], [0.185, 6.778, 16.066], [2.398, 7.793, 16.41], [4.387, 1.713, 17.982], [-0.001, 3.819, 14.355], [3.462, 2.051, 10.399], [1.748, 10.277, 15.152], [5.917, 8.118, 13.75], [3.652, 5.66, 15.867], [0.038, 5.045, 19.303]]}, "notes_on_the_results": {"known_limit": "Where our DFT code holds a lanthanide's 4f shell in the core, it uses pslibrary's PAW files with an added f projector. That projector was set by agreement with VASP, so a repeat in VASP isn't wholly independent. "}, "run_times": ["melt and quench of 2 cells with the learned potential PET-MAD, 64 runs (164 atoms): 2,229 to 6,141 s each on 4 vCPUs (AMD EPYC, Intel Xeon).", "r²SCAN relaxation in our DFT code, 128 runs (164 atoms): 141 to 1,591 s each on 16 vCPUs (AMD EPYC, Intel Xeon).", "HSE06 single point in our DFT code, 4 runs (164 atoms): 401 to 1,098 s each on 16 vCPUs (AMD EPYC, Intel Xeon)."]}